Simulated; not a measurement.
{"formula": "Pb3Mn5V2O16", "space_group": "P-3m1", "property": "orbital make-up of the electronic states", "method": {"name": "r²SCAN+U (U = 1.7 eV on Mn and 1 eV on V), with Löwdin's projections of the states", "program": "our DFT code", "known_error": "In our tests on eleven compounds of Cr to Ni, VASP's U, which acts on other orbitals than our DFT code's, gave the d states 1 to 9 points more of the valence edge, in one made the lowest empty state another band's, and moved the d states' centre up by up to 0.4 eV and the anion's p down by up to 0.6 in the five where those were compared, while another choice of orbitals often changes a share by 10 to 60% of itself."}, "notes": ["Our DFT code projects the states on free atoms' orbitals, made orthogonal by Löwdin's method, and our own script averages over energy, so counts and shares are approximate.", "A shell's centre is the mean energy of the middle 80% of its filled states, over all its element's atoms, and its marks are the means around their 10% and 90% points. Its count includes its share of the bonds, so a formally empty shell has one too.", "What a shell has below the lowest energy that is counted, as in the 2s bands of N, O and F, is left out, so its count can be short.", "Energies are from the valence-band top, and states are counted down to −12 eV, or −17 for Pb 6s. A shell may have gaps between its marks, so its centre is a mean and needn't be a level. Weight in a distant band can pull a mark far out, and the centre too.", "The U lowers the filled states of the shell that it acts on and raises the empty ones, so these figures depend on its size.", "The shares of the highest filled and the lowest empty state are means over any states that are degenerate with them. Those within 0.3 eV can differ, since a flatter band nearby can outweigh that state.", "The rest of the states lies in shells that aren't named, such as most elements' outer s, or in no orbital, as between the atoms. Most metals' empty p shells aren't projected on, so their neighbours' counts and shares take in part of that weight.", "These states are calculated without spin–orbit coupling, which would split Pb 6p.", "The remaining notes are on the crystal's structure and ground state.", "In our tests on oxides of divalent Mn or Ni, the gap in r²SCAN with a U was mostly too narrow, by up to 1.8 eV.", "r²SCAN+U can choose the wrong magnetic order, or give one to a crystal that really has none."], "caution": "The crystal's structure or ground state is in some doubt; see the notes after the results.", "values": {"filled_shells": {"Pb 6s": {"electrons_per_atom": 1.9, "centre_eV": -6.59, "lower_mark_eV": -8.3, "upper_mark_eV": -1.7}, "Pb 6p": {"electrons_per_atom": 0.8, "centre_eV": -4.42, "lower_mark_eV": -5.9, "upper_mark_eV": -2.2}, "Mn 3d": {"electrons_per_atom": 4.9, "centre_eV": -4.09, "lower_mark_eV": -6.7, "upper_mark_eV": -1.2}, "V 3d": {"electrons_per_atom": 2.9, "centre_eV": -4.44, "lower_mark_eV": -5.7, "upper_mark_eV": -2.7}, "O 2p": {"electrons_per_atom": 4.9, "centre_eV": -3.82, "lower_mark_eV": -6.2, "upper_mark_eV": -1.9}}, "shares_within_0.3_eV_of_the_valence_band_top_percent": {"Mn 3d": 50, "O 2p": 42, "V 3d": 3, "the rest": 5}, "shares_within_0.3_eV_of_the_conduction_band_bottom_percent": {"Mn 3d": 50, "O 2p": 36, "Pb 6p": 3, "V 3d": 1, "the rest": 9}, "shares_of_the_highest_filled_state_percent": {"Mn 3d": 48, "O 2p": 44, "V 3d": 4, "the rest": 4}, "shares_of_the_lowest_empty_state_percent": {"Mn 3d": 50, "O 2p": 31, "Pb 6p": 7, "the rest": 12}, "other_spins_edge_below_the_valence_band_top_eV": 1.4, "other_spins_edge_above_the_conduction_band_bottom_eV": 0.65, "top_and_bottom_have_opposite_spins": false}, "structure": {"cell": {"a": 5.732, "c": 11.391}, "sites": [["Pb", "1a", 0, 0, 0], ["Pb", "2d", "1/3", "2/3", 0.2354], ["Mn", "2c", 0, 0, 0.3091], ["Mn", "3f", 0.5, 0, 0.5], ["V", "2d", "1/3", "2/3", 0.8628], ["O", "2d", "1/3", "2/3", 0.0088], ["O", "2d", "1/3", "2/3", 0.5844], ["O", "6i", 0.1664, 0.8336, 0.8168], ["O", "6i", 0.1773, 0.8227, 0.4071]], "relaxed_in": "r²SCAN+U (U = 1.7 eV on Mn and 1 eV on V)", "starting_structure": "a measured one from the Crystallography Open Database"}, "ground_state": {"method": "r²SCAN+U", "program": "our DFT code", "energy_above_hull_meV_per_atom": 0, "magnetic_order": "ferromagnetic", "kind_of_order_is_decided_in_this_method": false}, "notes_on_the_results": {"notes": ["The remaining notes are on the crystal's structure and ground state.", "The magnetic order is undecided, since the lowest states are too close to rank with confidence."]}, "run_times": {"this_property": ["Our DFT code, r²SCAN+U single point with density of states (26 atoms, 108 k-points, 605-point k-mesh for the density of states, spin-polarised): 65 s on 16 vCPUs (AMD EPYC)."]}}